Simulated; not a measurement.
{"formula": "RuO2", "space_group": "C2/m", "property": "relaxed structure and formation energy", "method": {"name": "r²SCAN", "program": "dft", "known_error": "On oxides and halides in our tests, it missed measured formation enthalpies by 0.07 eV per atom and volumes by 1% on average. Its competing phases and elements may have used any of our builds. Put on one zero, their energies agreed within 0.13 meV per atom in nine of ten, but about one magnetic run in fifty ended in another state."}, "notes": ["A learned potential took the relaxation's first steps, and DFT finished it. No distortion of lower symmetry was looked for, except any that an order of spins or orbitals brings, so the crystal may be unstable against one.", "The hull is built from a list of measured and predicted phases of these elements, in the same method. Most of those were relaxed by a learned potential and then loosely by DFT, which in a few left the potential's cell as it was.", "In our tests the cohesive energies of 22 transition metals missed by 0.4 eV per atom on average, and a compound carries its elements' errors in proportion.", "The states at the Fermi level are averaged over about 0.1 eV.", "A label such as Ru1 counts that element's sites, in the structure's order.", "The formation energy is relative to hcp Ru and O₂ molecules.", "Without a U, r²SCAN can turn an insulating oxide or halide with moments into a metal.", "The calculation leaves out spin–orbit coupling, which is strong on Ru, and can change or remove the moments, and with them the order and any gap.", "r²SCAN can give a metal moments that are too large, or that the real one lacks, and can choose the wrong order."], "values": {"formation_energy_eV_per_atom": -1.113, "energy_above_hull_meV_per_atom": 80, "cohesive_energy_eV_per_atom": 5.11, "band_gap_eV": 0.0, "states_at_fermi_level_per_eV_per_atom": 0.41, "unenhanced_sommerfeld_coefficient_mJ_per_K2_per_mol_of_atoms": 0.97, "density_g_per_cm3": 6.61, "volume_Å3_per_atom": 11.15, "magnetic_order": "antiferromagnetic", "kind_of_order_is_decided_in_this_method": true, "net_moment_μB_per_formula_unit": 0.0, "dimensions_of_bonding": 3, "is_polar": false, "nearest_neighbours_Å": {"Ru–O": 1.91}, "neighbours": {"Ru1": "6 O (2 at 1.94 and 4 at 2.00 Å) [RuO₆ octahedron, angles 77 to 103°]", "Ru2": "6 O (1 at 1.91, 2 at 1.99 and 3 at 2.00 Å) [RuO₆ octahedron, angles 77 to 103°]", "O1": "3 Ru (1 at 1.94 and 2 at 1.99 Å)", "O2": "3 Ru at 2.00 Å", "O3": "3 Ru (1 at 1.91 and 2 at 2.00 Å)"}, "shortest_distances_of_other_pairs_Å": {"Ru–Ru": 3.11}, "lowest_mixture_of_other_formulas": [{"formula": "Ru2O5", "space_group": "C2/c", "share_of_atoms": 0.583, "formation_energy_eV_per_atom": -1.031, "structure_is_from": "Alexandria"}, {"formula": "Ru2O3", "space_group": "R-3c", "share_of_atoms": 0.417, "formation_energy_eV_per_atom": -0.922, "structure_is_by_analogy": true}], "energy_above_that_mixture_meV_per_atom": -128}, "measured": ["Measured on RuO2 (P42/mnm): Sommerfeld coefficient 1.71 mJ/(K² mol of atoms) (from 1.1 to 10 K, from the heat capacity, on a single crystal).", "Measured on RuO2 (rutile, P42/mnm): band gap 0 eV (metallic, no gap).", "Measured on RuO2 (P42/mnm): band gap 0 eV (a metal, no gap).", "Measured on RuO2 (P42/mnm): cohesive energy 5.02 eV per atom (heats of formation).", "Measured on RuO2 (P42/mnm): density 7 g/cm³.", "Measured on RuO2 (tetragonal, P42/mnm): density 7.05 g/cm³ (298 K).", "Measured on RuO2 (tetragonal, P42/mnm): density 6.97 g/cm³ (relative density).", "Measured on RuO2 (P42/mnm): formation enthalpy -313.5 kJ/mol (298.15 K, solid-electrolyte emf with measured heat capacities).", "Measured on RuO2 (tetragonal, P42/mnm): formation enthalpy -306 kJ/mol (298 K).", "Measured on RuO2 (P42/mnm): formation enthalpy -305 kJ/mol, or -1.054 eV/atom.", "Measured on RuO2 (P42/mnm): volume 10.46 Å³/atom (diffraction).", "Measured on RuO2 (P42/mnm): volume 10.45 Å³/atom (diffraction)."], "structure": {"cell": {"a": 13.995, "b": 3.114, "c": 4.617, "beta": 94.05}, "sites": [["Ru", "2a", 0, 0, 0], ["Ru", "4i", 0.3446, 0, 0.4633], ["O", "4i", 0.0956, 0, 0.3245], ["O", "4i", 0.2308, 0, 0.7011], ["O", "4i", 0.4365, 0, 0.1772]], "relaxed_in": "r²SCAN", "before_relaxation": {"source": "a calculated one from the Open Quantum Materials Database", "space_group": "C2/m", "cell": {"a": 14.347, "b": 3.113, "c": 4.479, "beta": 92.03}, "sites": [["Ru", "2a", 0, 0, 0], ["Ru", "4i", 0.3444, 0, 0.482], ["O", "4i", 0.1003, 0, 0.3041], ["O", "4i", 0.2252, 0, 0.7011], ["O", "4i", 0.4411, 0, 0.1964]]}}, "notes_on_the_results": {"notes": ["Through its 6 O, Ru1 shares edges with 2 Ru, and corners with 8 Ru (Ru–O–Ru 129°). Through its 6 O, Ru2 shares edges with 4 Ru, and corners with 4 Ru (Ru–O–Ru 129°).", "The crystal lies 80 meV per atom above another structure of this formula, a measured one (COD 9007541) in space group P4_2/mnm. That structure has a formation energy of −1.193 eV per atom and 10.5 Å³ per atom, and is listed with 6 atoms in its primitive cell. On its own mesh of k-points, that structure's gap is zero in r²SCAN (a full calculation may find another magnetic order, and a gap that differs by about 1 eV).", "Against the structure on which the magnetic orders were first compared, the lowest one's relaxation shifts atoms by up to 0.07 Å."]}, "run_times": {"relaxation_and_ground_state": ["The learned potential PET-MAD, first guess at the structure, which DFT may not use (9 atoms): 17 s on 4 vCPUs (AMD EPYC).", "r²SCAN single point (9 atoms, 135 k-points, spin-polarised): 27 s on 4 vCPUs (AMD EPYC).", "r²SCAN relaxation, 6 runs: from 10 s (9 atoms, 384 k-points, 7 steps) to 47 s (18 atoms, 216 k-points, spin-polarised, 6 steps) on 16 vCPUs (AMD EPYC), summing to 3.0 min.", "r²SCAN single point, 4 runs (9 atoms, 200 k-points, light settings): from 6 s to 18 s (spin-polarised) on 4 vCPUs (AMD EPYC), summing to 43 s.", "r²SCAN single point, 11 runs (spin-polarised): from 6 s (18 atoms, 100 k-points, light settings) to 21 s (18 atoms, 432 k-points) on 16 vCPUs (AMD EPYC), summing to 1.8 min.", "r²SCAN single point with band energies (18 atoms, 432 k-points, bands at 322 k-points, spin-polarised): 41 s on 16 vCPUs (AMD EPYC).", "Together these used 94 vCPU-minutes."]}}